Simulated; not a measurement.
{"formula": "Mg2PdPt", "space_group": "Cmmm", "property": "relaxed structure and formation energy", "method": {"name": "r²SCAN", "program": "our DFT code", "known_error": "On alloys and other crystals with few anions or none in our tests, it missed measured formation enthalpies by 0.05 eV per atom and volumes by 1.5% on average. Its competing phases and elements may have used any of our builds. Put on one zero, their energies agreed within 0.13 meV per atom in nine of ten, but about one magnetic run in fifty ended in another state."}, "notes": ["A learned potential took the relaxation's first steps, and DFT finished it. No distortion of lower symmetry was looked for, except any that an order of spins or orbitals brings, so the crystal may be unstable against one.", "The values with spin–orbit coupling rest on a further run, with no atom moved. All the others leave it out. In our tests on six compounds, our DFT code and VASP differed by 0.01 eV per atom on average in the coupling's effect on the formation energy.", "The hull is built from a list of measured and predicted phases of these elements, in the same method. Most of those were relaxed by a learned potential and then loosely by DFT, which in a few left the potential's cell as it was.", "In our tests the cohesive energies of 22 transition metals missed by 0.4 eV per atom on average, and a compound carries its elements' errors in proportion.", "The states at the Fermi level are averaged over about 0.1 eV.", "The formation energy is relative to hcp Mg, fcc Pd (ferromagnetic in r²SCAN, unlike the real metal; the moments lower that metal by about 10 meV per Pd atom) and fcc Pt."], "values": {"formation_energy_eV_per_atom": -0.825, "energy_above_hull_meV_per_atom": 0, "cohesive_energy_eV_per_atom": 4.13, "band_gap_eV": 0.0, "states_at_fermi_level_per_eV_per_atom": 0.2, "unenhanced_sommerfeld_coefficient_mJ_per_K2_per_mol_of_atoms": 0.48, "density_g_per_cm3": 9.36, "volume_Å3_per_atom": 15.53, "magnetic_order": "none", "formation_energy_with_spin_orbit_eV_per_atom": -0.802, "band_gap_with_spin_orbit_eV": 0.0, "states_at_fermi_level_with_spin_orbit_per_eV_per_atom": 0.21, "dimensions_of_bonding": 3, "is_polar": false, "nearest_neighbours_Å": {"Mg–Pd": 2.73, "Mg–Pt": 2.73}, "neighbours": {"Mg": "4 Pd at 2.73 Å, 4 Pt at 2.73 Å and 4 Mg (2 at 3.01 and 2 at 3.03 Å)", "Pd": "8 Mg at 2.73 Å, 2 Pd at 3.01 Å and 2 Pt at 3.03 Å", "Pt": "8 Mg at 2.73 Å, 2 Pt at 3.01 Å and 2 Pd at 3.03 Å"}, "lowest_mixture_of_other_formulas": [{"formula": "Mg3Pd2Pt", "space_group": "P-3m1", "share_of_atoms": 0.667, "formation_energy_eV_per_atom": -0.789, "structure_is_from": "Alexandria"}, {"formula": "Mg6PdPt5", "space_group": "Cmmm", "share_of_atoms": 0.333, "formation_energy_eV_per_atom": -0.882, "structure_is_from": "Alexandria"}], "energy_above_that_mixture_meV_per_atom": -5}, "structure": {"cell": {"a": 6.054, "b": 6.821, "c": 3.008}, "sites": [["Mg", "4e", 0.25, 0.25, 0], ["Pd", "2c", 0.5, 0, 0.5], ["Pt", "2d", 0, 0, 0.5]], "relaxed_in": "r²SCAN", "before_relaxation": {"source": "a calculated one from the Open Quantum Materials Database", "space_group": "Cmmm", "cell": {"a": 6.08, "b": 6.933, "c": 3.015}, "sites": [["Mg", "4e", 0.25, 0.25, 0], ["Pd", "2c", 0.5, 0, 0.5], ["Pt", "2d", 0, 0, 0.5]]}}, "notes_on_the_results": {"notes": ["Another structure of this formula, one from OQMD in space group I4/mmm, lies 4 meV per atom below the crystal, which counts as a tie, and has nearly the same volume.", "No lower state came from starting with parallel spins."]}, "run_times": {"relaxation_and_ground_state": ["The learned potential PET-MAD, first guess at the structure, which DFT may not use (4 atoms): 13 s on 4 vCPUs (AMD EPYC).", "Our DFT code, r²SCAN single point, 4 runs (4 atoms): from 5 s (512 k-points, light settings) to 9 s (512 k-points, spin-polarised, light settings) on 4 vCPUs (AMD EPYC), summing to 31 s.", "Our DFT code, r²SCAN relaxation (4 atoms, 576 k-points, 7 steps): 15 s on 4 vCPUs (AMD EPYC).", "Our DFT code, r²SCAN relaxation (4 atoms, 3,388 k-points, 6 steps): 13 s on 16 vCPUs (AMD EPYC).", "Our DFT code, r²SCAN single point with band energies (4 atoms, 686 k-points, bands at 562 k-points): 15 s on 4 vCPUs (AMD EPYC).", "Our DFT code, r²SCAN single point with density of states (4 atoms, 2,662 k-points): 28 s on 4 vCPUs (AMD EPYC).", "Our DFT code, r²SCAN+SOC single point with density of states (4 atoms, 2,662 k-points): 18 s on 16 vCPUs (AMD EPYC).", "Together these used 15 vCPU-minutes."]}}